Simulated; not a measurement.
{"formula": "AgAlS2", "space_group": "R-3m", "property": "band gap under pressure", "method": {"name": "r²SCAN, from cells of slightly less and more volume with the shape and atoms relaxed, at 0 K", "program": "dft", "known_error": "In our tests of r²SCAN on nine mostly stiff crystals without moments, the gap's dE/d ln V was on average 1.0 eV from the measured one and its dE/dP 7 meV per GPa, though a soft crystal's error per GPa can be many times that."}, "notes": ["The remaining notes are on the crystal's structure and ground state.", "r²SCAN puts Cu's and Ag's filled d levels too high, so such a compound's gap is typically 0.6 to 1.1 eV too narrow, and can close."], "caution": "Some of these results are doubtful; see the notes after them.", "values": {"gap_slope_with_pressure_meV_per_GPa": null, "gap_slope_with_log_volume_eV": null, "least_direct_gap_slope_with_log_volume_eV": 0.79, "hydrostatic_bulk_modulus_GPa": 72.9}, "structure": {"cell": {"a": 3.53, "c": 21.859}, "sites": [["Ag", "3a", 0, 0, 0], ["Al", "3b", 0, 0, 0.5], ["S", "6c", 0, 0, 0.108]], "relaxed_in": "r²SCAN", "starting_structure": "a calculated one from the Alexandria database"}, "ground_state": {"method": "r²SCAN", "program": "dft", "energy_above_hull_meV_per_atom": 57, "band_gap_eV": 2.16, "magnetic_order": "none"}, "notes_on_the_results": {"notes": ["With 2% less and more volume (steps of 0.02 in ln V), and the shape and atoms relaxed, the pressure changes by +1.52 and −1.40 GPa, which is a bulk modulus of 72.9 GPa. Each 1% of volume changes a by 0.43% and c by 0.14%.", "The r²SCAN gap changes by −58 meV when squeezed and by +40 meV when stretched. Those make no single slope, as the bottom of the conduction bands moves to another k-point when stretched. The squeezed side alone gives a dE/d ln V of 2.89 eV and the stretched side 2.01, and neither counts as a result.", "The least direct gap changes by −20 meV when squeezed and by +12 meV when stretched, so its dE/d ln V is 0.79 eV and its dE/dP is −10.9 meV per GPa. The two sides differ, so that slope is rough.", "A slope of under 1 eV in the volume is within the method's error, so even its sign is unsure.", "The remaining notes are on the crystal's structure and ground state.", "The crystal lies 57 meV per atom above another structure of this formula, a measured one (COD 1509153) in space group I-42d."]}, "run_times": {"this_property": ["r²SCAN relaxation in a fixed cell, 5 runs (4 atoms, 578 k-points): from 7 s (1 step) to 17 s (3 steps) on 4 vCPUs (AMD EPYC), summing to 53 s.", "r²SCAN single point with band energies, 3 runs (4 atoms, 196 k-points): from 6 s (bands at 59 k-points) to 6 s (bands at 38 k-points) on 4 vCPUs (AMD EPYC), summing to 18 s.", "Together these used 4.7 vCPU-minutes."]}}